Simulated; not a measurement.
{"fragment": "cyclo[C(CH3)N(CH3)SiN(CH3)]", "formula": "SiC4H9N2", "face": "Co(0001)", "about": "Part of a network of reactions for the thermal atomic layer deposition of Co on itself. The slab was cut from the crystal at rev-vdW-DF2's lattice (a = 2.478, c = 4.003 Å), and is 6.0 Å thick, with its lowest 50% of atoms held. It's a magnet in rev-vdW-DF2, with up to 1.7 μB on an atom, and the learned potentials that proposed its structures take no spin. In rev-vdW-DF2's tests of this slab with Cl, CO and an adatom, a finer k-mesh than the energies' moved an energy of adsorption by up to 0.02 eV (1.2%), a wider cell (where the site was the same) by 0.01 eV (0.7%), and more held layers by 0.02 eV (0.9%), where the percentages are of those energies' mean size. r²SCAN+rVV10 makes the clean slab a stronger magnet than rev-vdW-DF2 does (1.80 μB an atom against 1.67), and can stand apart on it: counted from CH₄ and H₂, it puts a C atom 0.67 eV higher, against at most 0.13 on the pure metals without spin.", "method": "Plane-wave PAW DFT. rev-vdW-DF2 made the structures and vibrations, from starts that learned potentials proposed, and r²SCAN+rVV10, optB88-vdW and RPBE are single points on those structures. optB88-vdW is close kin to rev-vdW-DF2, so their agreement shows little, and RPBE has no dispersion, so it binds large fragments too weakly. A star marks what is adsorbed. Each fragment is alone in its cell on a clean face, where a film that grows is crowded and rough. Energies are electronic, with no zero-point energy unless they say so. The slab is Co64, with its lowest 32 atoms held, in a cell of 0.85 nm² by 22.5 Å, with a dipole correction. Its k-mesh is 2×2 shifted for structures and 3×3 shifted for energies, which are extrapolated from a Gaussian smearing of 0.2 eV. Each energy had a search for lower electronic states. rev-vdW-DF2's also tested for a magnet, and the other methods have spin only where it found one. Free molecules and solids were relaxed in rev-vdW-DF2 too, in cells and meshes of their own, and each method has one cutoff for them and the slab. Atoms count as bonded within 1.22 times the sum of their covalent radii plus 0.1 Å, and hollows of different stacking aren't told apart. Wavenumbers are with the slab held still, so by the reduced mass the stretch of a bond to one of its atoms is too low, by up to about half where that atom is much the lighter.", "search": "The learned potential PET-MAD relaxed 112 starts, which were made by docking it at random sites. It then tried 96 changes to the lowest. Another learned potential relaxed 144 more starts. DFT relaxed 1 of the proposed structures.", "known_errors": ["Against 9 binding energies of H, O and small molecules on Ru, Rh and Ir, derived from measurements, the mean absolute error was 0.33 eV (29% of the mean size) in rev-vdW-DF2, 0.49 (43%) in r²SCAN+rVV10, 0.33 (29%) in optB88-vdW and 0.29 (25%) in RPBE. In rev-vdW-DF2, all of them were too strong. RPBE's error is mostly that of NH₃ and two alkanes, which it binds too weakly or not at all. In rev-vdW-DF2, 7 differences between them of over 0.2 eV (0.61 on average) were 25% off, and 100% had the right sign. So rev-vdW-DF2 missed our pass mark (0.2 eV and 25%, with differences under 50% off and 85% right in sign). Trends between faces are barely tested. No measured case had a halogen, a precursor or a large ligand, or was on Mo or a compound.", "A random 75 early fragments were searched again, about three times as hard and from another seed. In rev-vdW-DF2 that found a state over 0.1 eV lower (3% of a mean formation energy) in 6 of them, by at most 0.8 eV. The larger ones among them had had about 50 to 65 starts on PET-MAD, where later ones have 112."], "first_starts_that_became_something_else_on_PET-MAD": {"SiN(C(CH3)(NCH3))(CH3)*": 39, "[CH3][N]1[Si]2[N]([CH3])[C]12[CH3]*": 15}, "formation_energy_eV": {"reaction": "4 CH4(g) + 2 NH3(g) + SiH4(g) → cyclo[C(CH3)N(CH3)SiN(CH3)]* + 8.5 H2(g)", "rev-vdW-DF2": 2.56, "r²SCAN+rVV10": 3.34, "optB88-vdW": 2.6, "RPBE": 5.52, "range": "2.96 eV, 84% of their mean size (0.78 eV without RPBE)", "signs": "agree"}, "in_rev-vdW-DF2": {"bonded": "C to 1 Co; N to 1 Co (×2); Si to 3 Co", "bonds_to_the_slab_Å": {"C5–Co(s)": [2.05], "N6–Co(s)": [2.01], "Si11–Co(s)": [2.24, 2.56, 2.57], "N12–Co(s)": [2.01]}, "own_bonds_Å": {"C1–C5": 1.51, "C5–N6": 1.47, "N6–C7": 1.46, "N6–Si11": 1.87, "C5–N12": 1.47, "Si11–N12": 1.87, "N12–C13": 1.46}, "bader_charge_e": -0.18, "bader_charges_e": {"C1": 0.02, "C5": 0.42, "N6": -1.29, "C7": 0.32, "Si11": 1.18, "N12": -1.29, "C13": 0.32}, "work_function_eV": {"clean": 5.21, "with_it": 3.84}, "d_band_centre_of_the_bonded_atoms_when_clean_eV": -1.39, "moment_of_the_cell_μB": {"clean": 106.89, "with_it": 105.19}, "largest_move_of_a_slab_atom_Å": 0.14, "wavenumbers_cm-1": "81 93 112 166 191 193 238 250 255 291 300 311 313 315 414 429 558 559 621 705 797 1005 1015 1078 1090 1097 1125 1148 1155 1201 1342 1387 1393 1411 1412 1421 1428 1434 1438 2880 2885 2888 2949 2950 2993 2994 3000 3032", "structure_Å": "C1 0.00 0.00 3.13; H2 1.00 -0.45 3.04; H3 -0.41 -0.23 4.14; H4 0.12 1.09 3.05; C5 -0.90 -0.51 2.04; N6 -1.18 -1.96 2.02; C7 -0.39 -2.87 2.85; H8 -0.46 -2.60 3.92; H9 0.67 -2.87 2.54; H10 -0.78 -3.89 2.71; Si11 -3.04 -1.73 1.98; N12 -2.29 -0.02 2.02; C13 -2.67 1.13 2.85; H14 -2.47 0.94 3.91; H15 -2.12 2.04 2.53; H16 -3.74 1.32 2.71; Co(s) -0.24 -0.12 0.14; Co(s) -1.42 -2.30 0.06; Co(s) -2.72 -0.05 0.06; Co(s) -4.01 -2.30 0.04"}, "run_times": ["a search for a fragment's poses with the learned potential PET-MAD (80 atoms): 631 s on 16 vCPUs (AMD EPYC).", "relaxations with a learned potential, and not DFT (80 atoms): 31 s on one shared H100.", "rev-vdW-DF2 relaxation of a slab, 2 runs (64 to 80 atoms): 82 to 290 s each on 16 vCPUs (AMD EPYC, Intel Xeon).", "rev-vdW-DF2 single point on a slab, with a search for lower electronic states, 3 runs (64 to 80 atoms): 138 to 538 s each on 16 vCPUs (Intel Xeon).", "r²SCAN+rVV10 single point on a slab, with a search for lower electronic states, 2 runs (64 to 80 atoms): 241 to 375 s each on 16 vCPUs (AMD EPYC).", "optB88-vdW single point on a slab, with a search for lower electronic states, 2 runs (64 to 80 atoms): 270 to 277 s each on 16 vCPUs (AMD EPYC, Intel Xeon).", "RPBE single point on a slab, with a search for lower electronic states, 2 runs (64 to 80 atoms): 124 to 210 s each on 16 vCPUs (AMD EPYC, Intel Xeon).", "rev-vdW-DF2 force constants of an adsorbate by finite differences in the DFT code, 3 runs (80 atoms): 596 to 2,471 s each on 16 vCPUs (AMD EPYC, Intel Xeon)."]}